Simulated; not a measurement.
{"title": "CBr₄(g) → CBr₃* + Br*, at two top atoms that face each other across a trough (bare Ga and bare As) on GaAs(110)", "sort": "dissociative adsorption", "process": "epitaxy on GaAs from the vapour, or its doping, pretreatment or contamination", "equation": "CBr₄(g) → CBr₃* + Br*", "surface": "GaAs(110): unreconstructed, and the face of cleavage rather than the usual one of growth. It is clean. The site is two top atoms that face each other across a trough (Ga and As), which are bare. In the equation, * marks a group on the surface.", "molecules": ["carbon tetrabromide"], "series": [{"series": "dissociative adsorption, as the site changes (reaction: CBr₄(g) → CBr₃* + Br*; crystal: GaAs; face: (110); cover of the other sites: none)", "what_changes": "the site", "here": "at two top atoms that face each other across a trough (bare Ga and bare As)"}, {"series": "dissociative adsorption, as the reaction changes (crystal: GaAs; face: (110); cover of the other sites: none; at two top atoms that face each other across a trough (bare Ga and bare As))", "what_changes": "the reaction", "here": "CBr₄(g) → CBr₃* + Br*"}, {"series": "dissociative adsorption, as the crystal changes (reaction: CBr₄(g) → CBr₃* + Br*; face: (110); cover of the other sites: none; site: two top atoms that face each other across a trough)", "what_changes": "the crystal", "here": "GaAs, at two top atoms that face each other across a trough (bare Ga and bare As)"}], "method": {"slab": "The slab has 5 atomic layers, and was built at the bulk's r²SCAN+rVV10 lattice constants. Its lowest layer is held, as is the underside's ending of H. The top's reconstruction and cover were chosen, and weren't tested against others. For this record DFT relaxed all but the 24 held atoms of the slab's 72 (Ga₃₀As₃₀H₁₂), in a periodic cell of 11.98 by 11.30 Å at 90° (1.35 nm²) that is 27.5 Å high.", "dft": "Plane-wave PAW DFT in our DFT code, with a cutoff of 510 eV (around which the plane waves fade out), a 2×2 mesh of k-points shifted from Γ by 0.5 and 0.5 of a step, Gaussian smearing of 0.02 eV and a dipole correction. Each gas is one molecule in a box, at the same cutoff. Structures were converged on r²SCAN+rVV10's own forces, to 0.03 eV/Å unless a doubt says otherwise, by our optimiser, in which a learned potential only chooses the next point. Each energy is then a single point with a search for lower electronic states, magnetic ones included. The values in HSE06-D3(BJ), rev-vdW-DF2 and RPBE are such single points on r²SCAN+rVV10's structures, and not those methods' own minima or saddles. RPBE has no dispersion term, so can put a state that dispersion binds, as it does a large adsorbed molecule, far too high.", "search": "Paths were searched with the potential PET-MAD (PET-MAD-S 1.6, learned from r²SCAN without spin), with D3(BJ) added. From 2 choices of reacting atoms it relaxed 94 poses with the bonds half made, tried to climb from 1 of them to saddles, and drove the bonds from 10 other starts, and found 7 paths, repeats included. The choices were of these sorts: CBr₃ goes to the Ga atom and Br to the As atom; CBr₃ goes to the As atom and Br to the Ga atom. 2 of the lowest paths were then tried in DFT. The record gives one that runs downhill from the gas if there is one, and otherwise the lowest, preferring those without side reactions. Each saddle has a negative curvature in DFT, and was followed down on both sides. A lower path, or another reaction altogether, may exist. Any barrier between the gas and the path's start wasn't searched for in DFT.", "zero_point_terms": "They are harmonic, from the vibrations of 13 atoms at and around the reacting bonds, with all the others held. Each is for r²SCAN+rVV10's own states, and needn't suit a method whose value is between others.", "warnings": "The optimiser's points go through the program's interface for dynamics, which can warn of a trajectory's energy whenever the search jumps to an unrelated structure. A real change of electronic state at a given structure shows against its single point, and is then listed as a doubt."}, "known_errors": ["This sort of step missed our check against measurements. Against 3 measured activation energies of hydrides' and HCl's sticking on Si(001) and Ge(001), with zero-point terms added and the lowest of our mechanisms for each, r²SCAN+rVV10 was off by 0.33 eV on average (98% of their mean size), and too low in each. On the same structures the error was 0.26 eV (77%) in HSE06-D3(BJ), 0.21 eV (62%) in rev-vdW-DF2, 0.19 eV (57%) in RPBE. An apparent activation energy of sticking is only a rough measure of the saddle's energy from the gas.", "In 94 random steps of this kind, a second search with two to four times the tries found a path more than 0.1 eV lower, or one with no barrier, in 6, where barriers averaged 1.0 eV. Six slower ones hadn't ended, and neither search can find a mechanism that wasn't among its routes.", "On our structures, mostly of non-metals, VASP's single points repeated 133 of r²SCAN+rVV10's barriers to 0.008 eV on average (1% of their mean size), and 159 reaction energies to 0.012 eV (1%). A finer k-mesh moved such values by under 0.01 eV on average (under 1%), and by 0.17 eV at most.", "Energies are electronic ones, extrapolated to no smearing, with no zero-point, thermal or entropy terms and no spin–orbit coupling. They hold for this slab and coverage, and the slab's size wasn't varied for this case."], "doubts": ["Some of these results are doubtful; see the notes after them."], "reacting_bonds": {"site_and_mechanism": "CBr₃ goes to the As atom and Br to the Ga atom", "bonds_to_form": ["C73–As8", "Br74–Ga5"], "bonds_to_break": ["C73–Br74"]}, "outcome": "Two saddles were found on the path.", "values": [{"quantity": "barrier", "definition": "The energy of saddle 1 less that of the path's start. It's the path's largest rise from a minimum to a later saddle. In rev-vdW-DF2, another of the path's saddles or minima gives a larger value, which is the one given.", "eV": {"r²SCAN+rVV10": 0.31, "HSE06-D3(BJ)": 0.61, "rev-vdW-DF2": 0.34, "RPBE": 0.3}, "agreement": "The slab's 3 methods with dispersion span 0.30 eV, or 97% of r²SCAN+rVV10's value.", "zero_point_term_to_add_eV": {"r²SCAN+rVV10": -0.03}}, {"quantity": "saddle's energy from the gas", "definition": "The energy of saddle 1 less that of the reactants apart. It's negative where the saddle lies below the gas's level. In rev-vdW-DF2, another of the path's saddles or minima gives a larger value, which is the one given.", "eV": {"r²SCAN+rVV10": -0.33, "HSE06-D3(BJ)": -0.25, "rev-vdW-DF2": -0.2, "RPBE": 0.71}, "agreement": "The slab's 3 methods with dispersion agree on the sign, and span 0.13 eV, or 39% of r²SCAN+rVV10's value. RPBE, without dispersion, has the opposite sign to r²SCAN+rVV10.", "zero_point_term_to_add_eV": {"r²SCAN+rVV10": -0.02}}, {"quantity": "reverse barrier", "definition": "The energy of saddle 1 less that of the path's end. It's the largest such rise on the way back from the path's end. In rev-vdW-DF2, another of the path's saddles or minima gives a larger value, which is the one given.", "eV": {"r²SCAN+rVV10": 1.42, "HSE06-D3(BJ)": 1.8, "rev-vdW-DF2": 1.27, "RPBE": 1.0}, "agreement": "The slab's 3 methods with dispersion span 0.53 eV, or 37% of r²SCAN+rVV10's value.", "zero_point_term_to_add_eV": {"r²SCAN+rVV10": -0.03}}, {"quantity": "largest rise", "definition": "Each method's own largest rise from one state to a later one, between the reactants and the products, among the states that it calculated. In r²SCAN+rVV10 it's from the path's start to saddle 1.", "eV": {"r²SCAN+rVV10": 0.31, "HSE06-D3(BJ)": 0.61, "rev-vdW-DF2": 0.34, "RPBE": 0.71}, "agreement": "The slab's 3 methods with dispersion span 0.30 eV, or 97% of r²SCAN+rVV10's value.", "zero_point_term_to_add_eV": {"r²SCAN+rVV10": -0.03}}, {"quantity": "adsorption energy", "definition": "The energy of the path's start less that of the reactants apart. It's negative where the gas binds, before it reacts. Only places near the reacting sites were searched.", "eV": {"r²SCAN+rVV10": -0.65, "HSE06-D3(BJ)": -0.86, "rev-vdW-DF2": -0.55, "RPBE": 0.41}, "agreement": "The slab's 3 methods with dispersion agree on the sign, and span 0.31 eV, or 48% of r²SCAN+rVV10's value. RPBE, without dispersion, has the opposite sign to r²SCAN+rVV10.", "zero_point_term_to_add_eV": {"r²SCAN+rVV10": 0.01}}, {"quantity": "reaction energy", "definition": "The energy of the path's end less that of the reactants apart. It's negative where the step releases energy. The product is the minimum in which this path ends, and may not be the lowest.", "eV": {"r²SCAN+rVV10": -1.76, "HSE06-D3(BJ)": -2.04, "rev-vdW-DF2": -1.47, "RPBE": -0.29}, "agreement": "The slab's 3 methods with dispersion agree on the sign, and span 0.57 eV, or 32% of r²SCAN+rVV10's value. RPBE, without dispersion, has the same sign as r²SCAN+rVV10.", "zero_point_term_to_add_eV": {"r²SCAN+rVV10": 0.01}}], "rate_constants": {"about": "log₁₀ of rates in s⁻¹ over one saddle at one site, by harmonic transition-state theory. Each takes its method's energies, and r²SCAN+rVV10's quantum vibrations of the atoms that the zero-point terms cover, with those under 50 cm⁻¹ raised to that. The spread is that of the methods with dispersion. It isn't the whole error, since tunnelling, other paths, anharmonic motion and the other atoms' entropy are left out. None is given where a barrier is too low for the theory, or from a molecule that the method binds by under 3kT. They haven't been checked against measurements, and aren't rates of growth or etching.", "tables": [{"of": "From the gas over saddle 1. It's for a free site and an ideal gas at 1 Torr, and holds while adsorbed molecules mostly desorb again. None is given where they would mostly fill the site. In rev-vdW-DF2 another saddle or minimum gives a larger rise, so there the step is probably slower.", "rates": [{"celsius": 400, "log10_per_second": {"r²SCAN+rVV10": 3.8, "HSE06-D3(BJ)": 3.2, "rev-vdW-DF2": 3.3, "RPBE": -4.0}, "spread_in_decades": 0.6}, {"celsius": 550, "log10_per_second": {"r²SCAN+rVV10": 3.5, "HSE06-D3(BJ)": 3.0, "rev-vdW-DF2": 3.1, "RPBE": -2.9}, "spread_in_decades": 0.5}, {"celsius": 700, "log10_per_second": {"r²SCAN+rVV10": 3.4, "HSE06-D3(BJ)": 2.9, "rev-vdW-DF2": 3.0, "RPBE": -2.1}, "spread_in_decades": 0.5}]}, {"of": "From the path's start over saddle 1. The molecule can desorb instead, so this doesn't rank gases by how readily they react. In rev-vdW-DF2 another saddle or minimum gives a larger rise, so there the step is probably slower.", "rates": [{"celsius": 400, "log10_per_second": {"r²SCAN+rVV10": 11.0, "HSE06-D3(BJ)": 8.8, "rev-vdW-DF2": 11.3, "RPBE": null}, "spread_in_decades": 2.5}, {"celsius": 550, "log10_per_second": {"r²SCAN+rVV10": 11.4, "HSE06-D3(BJ)": 9.6, "rev-vdW-DF2": 11.6, "RPBE": null}, "spread_in_decades": 2.0}, {"celsius": 700, "log10_per_second": {"r²SCAN+rVV10": 11.7, "HSE06-D3(BJ)": 10.2, "rev-vdW-DF2": 11.9, "RPBE": null}, "spread_in_decades": 1.7}]}, {"of": "Backwards from the path's end over saddle 1. In rev-vdW-DF2 another saddle or minimum gives a larger rise, so there the step is probably slower.", "rates": [{"celsius": 400, "log10_per_second": {"r²SCAN+rVV10": 2.7, "HSE06-D3(BJ)": -0.1, "rev-vdW-DF2": 4.3, "RPBE": 5.9}, "spread_in_decades": 4.4}, {"celsius": 550, "log10_per_second": {"r²SCAN+rVV10": 4.6, "HSE06-D3(BJ)": 2.3, "rev-vdW-DF2": 6.0, "RPBE": 7.2}, "spread_in_decades": 3.7}, {"celsius": 700, "log10_per_second": {"r²SCAN+rVV10": 6.0, "HSE06-D3(BJ)": 4.0, "rev-vdW-DF2": 7.1, "RPBE": 8.2}, "spread_in_decades": 3.1}]}]}, "notes": ["Where two minima follow each other on the path, the saddle between them wasn't located. They can differ in conformation or in bonding.", "HSE06-D3(BJ)'s values are less sure, since the program warned of saddle 2 (gap may close)."], "states": {"about": "All of these are r²SCAN+rVV10's, unless a key names another method. An atom's number is its place in the cell, and a bonded neighbour is any atom within about 1.3 times the sum of the covalent radii, which at a saddle can be a mere contact. Energies count from the surface before the step, with any arriving gas far away. An imaginary wavenumber is from DFT's curvature along a direction that the optimiser's model gave, so its size is a lower limit. Atoms' moments are Hirshfeld's. A slab's gap and edges are those of the whole thin slab at its k-points, surface states and underside included, so they aren't the material's own. Those points omit Γ, so they can overstate even the slab's gap, and serve only to compare states. Where a molecule has no bound empty level, its LUMO is a state of its box. The dipole is the whole cell's, and is positive where its positive end is on top.", "in_order": [{"state": "the surface before the step", "is": "a minimum", "bonded_neighbours_Å": {"Ga5": "As17 2.41, As2 2.42, As3 2.42", "As8": "Ga11 2.42, Ga10 2.42, Ga20 2.47"}, "bader_charges_e": {"Ga5": 0.68, "As8": -0.63}, "gap_eV": {"r²SCAN+rVV10": 1.73, "HSE06-D3(BJ)": 2.11}, "band_edges_from_the_vacuum_eV": {"r²SCAN+rVV10": {"highest_filled": -5.48, "lowest_empty": -3.75}, "HSE06-D3(BJ)": {"highest_filled": -5.66, "lowest_empty": -3.54}}, "dipole_e_Å": -0.12}, {"state": "the arriving gas", "is": "a molecule of CBr₄", "lengths_Å": {"C73–Br74": 1.94}, "bonded_neighbours_Å": {"C73": "Br74 1.94, Br75 1.94, Br77 1.94, Br76 1.94", "Br74": "C73 1.94"}, "bader_charges_e": {"C73": -0.02, "Br74": 0.01}, "homo_lumo_gap_eV": {"r²SCAN+rVV10": 3.76, "HSE06-D3(BJ)": 4.81}}, {"state": "the path's start", "is": "a minimum", "energy_eV": -0.65, "lengths_Å": {"C73–As8": 4.15, "Br74–Ga5": 3.01, "C73–Br74": 1.98}, "bonded_neighbours_Å": {"Ga5": "As2 2.42, As17 2.43, As3 2.43", "As8": "Ga11 2.41, Ga10 2.41, Ga20 2.48", "C73": "Br76 1.92, Br77 1.93, Br75 1.98, Br74 1.98", "Br74": "C73 1.98"}, "bader_charges_e": {"Ga5": 0.7, "As8": -0.63, "C73": -0.02, "Br74": -0.03, "sum over the atoms from the gas": -0.01}, "gap_eV": {"r²SCAN+rVV10": 1.09, "HSE06-D3(BJ)": 1.73}, "dipole_e_Å": 0.21}, {"state": "saddle 1", "is": "a saddle", "energy_eV": -0.33, "lengths_Å": {"C73–As8": 4.18, "Br74–Ga5": 2.49, "C73–Br74": 2.53}, "angles_deg": {"Br74–C73–As8": 62, "C73–Br74–Ga5": 114}, "imaginary_wavenumber_per_cm": 148, "bonded_neighbours_Å": {"Ga5": "As17 2.45, As2 2.45, As3 2.46, Br74 2.49", "As8": "Ga11 2.41, Ga10 2.41, Ga20 2.48", "C73": "Br76 1.88, Br77 1.89, Br75 1.93", "Br74": "Ga5 2.49"}, "bader_charges_e": {"Ga5": 0.81, "As8": -0.6, "C73": -0.04, "Br74": -0.37, "sum over the atoms from the gas": -0.28}, "moments_muB": {"cell": -0.05, "C73": -0.25}, "gap_eV": {"r²SCAN+rVV10": 0.02, "HSE06-D3(BJ)": 0.12}, "dipole_e_Å": 0.11, "other_bonds_since_the_reactants": "Ga4–Br75 formed"}, {"state": "intermediate 1", "is": "a minimum", "energy_eV": -0.54, "lengths_Å": {"C73–As8": 4.93, "Br74–Ga5": 2.36, "C73–Br74": 3.69}, "other_bonds_since_the_reactants": "Ga4–Br75 formed"}, {"state": "intermediate 2", "is": "a minimum", "energy_eV": -0.44, "lengths_Å": {"C73–As8": 4.05, "Br74–Ga5": 2.36, "C73–Br74": 3.69}, "other_bonds_since_the_reactants": "Ga4–Br75 formed"}, {"state": "saddle 2", "is": "a saddle", "energy_eV": -0.36, "lengths_Å": {"C73–As8": 3.31, "Br74–Ga5": 2.36, "C73–Br74": 3.96}, "angles_deg": {"Br74–C73–As8": 62, "C73–Br74–Ga5": 124}, "imaginary_wavenumber_per_cm": 13, "bonded_neighbours_Å": {"Ga5": "Br74 2.36, As2 2.46, As3 2.46, As17 2.47", "As8": "Ga11 2.42, Ga10 2.42, Ga20 2.47", "C73": "Br76 1.86, Br77 1.88, Br75 1.89", "Br74": "Ga5 2.36"}, "bader_charges_e": {"Ga5": 0.88, "As8": -0.55, "C73": -0.08, "Br74": -0.56, "sum over the atoms from the gas": -0.53}, "moments_muB": {"cell": 0.0, "C73": -0.53, "Br76": -0.12, "Br75": -0.11, "Br77": -0.11}, "gap_eV": {"r²SCAN+rVV10": 0.08, "HSE06-D3(BJ)": 0.18}, "dipole_e_Å": -0.24}, {"state": "the path's end", "is": "a minimum", "energy_eV": -1.76, "lengths_Å": {"C73–As8": 2.03, "Br74–Ga5": 2.36, "C73–Br74": 3.92}, "bonded_neighbours_Å": {"Ga5": "Br74 2.36, As3 2.45, As2 2.47, As17 2.48", "As8": "C73 2.03, Ga10 2.47, Ga11 2.48, Ga20 2.51", "C73": "Br75 1.93, Br76 1.93, Br77 2.05, As8 2.03", "Br74": "Ga5 2.36"}, "bader_charges_e": {"Ga5": 0.88, "As8": -0.22, "C73": -0.23, "Br74": -0.59, "sum over the atoms from the gas": -0.9}, "gap_eV": {"r²SCAN+rVV10": 1.32, "HSE06-D3(BJ)": 1.88}, "dipole_e_Å": -0.17, "other_bonds_since_the_reactants": "Ga10–Br77 formed"}]}, "structures": {"about": "Positions in Å of the reacting groups and the atoms that hold them, with the vacuum along +z. The slab is periodic in its plane, so two bonded atoms may be printed a cell apart. The minima and saddles are r²SCAN+rVV10's.", "the path's start": "As2 4.00 1.06 15.45; As3 7.99 1.15 15.51; Ga4 2.03 2.35 14.90; Ga5 5.96 2.36 14.90; As8 3.99 6.88 15.46; Ga10 1.98 8.03 14.79; Ga11 6.00 8.03 14.79; As17 5.98 4.16 13.27; Ga20 3.99 5.60 13.34; C73 4.03 3.89 18.34; Br74 5.65 4.20 17.26; Br75 2.38 4.18 17.30; Br76 4.05 2.11 19.06; Br77 4.04 5.21 19.76", "saddle 1": "As2 4.00 1.09 15.46; As3 7.98 1.16 15.51; Ga4 2.02 2.36 14.92; Ga5 5.96 2.52 15.12; As8 4.01 6.87 15.46; Ga10 2.00 8.03 14.79; Ga11 6.01 8.04 14.79; As17 5.98 4.14 13.27; Ga20 4.01 5.59 13.34; C73 3.64 3.89 18.37; Br74 5.82 4.05 17.08; Br75 2.16 4.29 17.20; Br76 3.61 2.15 19.08; Br77 3.93 5.27 19.62", "saddle 2": "As2 4.01 1.17 15.49; As3 7.98 1.16 15.47; Ga4 2.03 2.37 14.87; Ga5 6.00 2.60 15.21; As8 3.99 6.87 15.46; Ga10 1.96 8.02 14.81; Ga11 6.02 8.03 14.82; As17 5.99 4.13 13.27; Ga20 4.03 5.59 13.36; C73 2.81 5.94 18.42; Br74 6.02 4.07 17.05; Br75 1.92 4.37 17.88; Br76 4.19 5.74 19.66; Br77 1.76 7.49 18.62", "the path's end": "As2 4.01 1.11 15.53; As3 8.00 1.06 15.49; Ga4 2.02 2.28 14.89; Ga5 6.03 2.50 15.25; As8 3.99 7.17 15.06; Ga10 1.76 8.21 14.83; Ga11 6.23 8.19 14.79; As17 6.04 4.05 13.32; Ga20 4.04 5.38 13.29; C73 3.71 7.03 17.06; Br74 6.12 3.94 17.11; Br75 2.72 5.47 17.61; Br76 5.30 7.26 18.12; Br77 2.58 8.70 17.44"}, "notes_on_the_results": {"doubts": ["The total spin changes between intermediate 1 and intermediate 2. The crossing between the spin states wasn't calculated, and may lie higher or slow the step.", "The total spin changes between intermediate 2 and saddle 2. The crossing between the spin states wasn't calculated, and may lie higher or slow the step."]}, "run_times": ["relaxations with the learned potential PET-MAD and D3(BJ) (72 atoms): 32 s on 8 vCPUs (AMD EPYC).", "search for the step's paths with the learned potential PET-MAD and D3(BJ) (77 atoms): 2,793 s on 16 vCPUs (AMD EPYC).", "r²SCAN+rVV10 relaxation in our DFT code, with the learned potential PET-MAD choosing the steps, 3 runs (72 to 77 atoms): 72 to 239 s each on 16 vCPUs (AMD EPYC, Intel Xeon).", "r²SCAN+rVV10 single point in our DFT code, with a search for lower electronic states, 15 runs (72 to 77 atoms): 139 to 928 s each on 16 vCPUs (AMD EPYC, Intel Xeon).", "r²SCAN+rVV10 relaxation of a molecule in our DFT code, with the learned potential PET-MAD choosing the steps (5 atoms): 15 s on 8 vCPUs (AMD EPYC).", "r²SCAN+rVV10 single point of a molecule in our DFT code, with a search for lower electronic states (5 atoms): 13 s on 8 vCPUs (AMD EPYC).", "r²SCAN+rVV10 search for saddles and their ends in our DFT code, with the learned potential PET-MAD choosing the steps, 2 runs (77 atoms): 6,655 to 13,978 s each on 16 vCPUs (AMD EPYC 9755, Intel Xeon).", "rev-vdW-DF2 single point of a molecule in our DFT code, with a search for lower electronic states (5 atoms): 54 s on 8 vCPUs (Intel Xeon).", "RPBE single point of a molecule in our DFT code, with a search for lower electronic states (5 atoms): 26 s on 8 vCPUs (Intel Xeon).", "HSE06-D3(BJ) single point of a molecule in our DFT code, with a search for lower electronic states (5 atoms): 25 s on 8 vCPUs (AMD EPYC 9755).", "rev-vdW-DF2 single point in our DFT code, with a search for lower electronic states (72 atoms): 117 s on 16 vCPUs (AMD EPYC).", "RPBE single point in our DFT code, with a search for lower electronic states (72 atoms): 109 s on 16 vCPUs (AMD EPYC).", "HSE06-D3(BJ) single point in our DFT code, with a search for lower electronic states (72 atoms): 21 s on one H200.", "rev-vdW-DF2 single points on 4 structures in our DFT code, with a search for lower electronic states (77 atoms): 1,585 s on 16 vCPUs (Intel Xeon Platinum 8488C).", "RPBE single points on 4 structures in our DFT code, with a search for lower electronic states (77 atoms): 1,139 s on 16 vCPUs (Intel Xeon).", "HSE06-D3(BJ) single points on 4 structures in our DFT code, with a search for lower electronic states (77 atoms): 154 s on one H100.", "r²SCAN+rVV10 force constants by finite differences in our DFT code, 5 runs (72 to 77 atoms): 1,142 to 11,441 s each on 16 vCPUs (AMD EPYC, Intel Xeon).", "r²SCAN+rVV10 force constants by finite differences in our DFT code (5 atoms): 112 s on 8 vCPUs (AMD EPYC 9755)."]}